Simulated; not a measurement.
{"defect": "Ga in place of Al", "place": "0.3 Å into the amorphous In₃GaZn₂O₈ from interface 1, amorphous In₃GaZn₂O₈ under amorphous Al₂O₃", "stack": "amorphous Al₂O₃ on amorphous In₃GaZn₂O₈", "series": ["Ga on the Al site of amorphous Al₂O₃ in a stack of amorphous Al₂O₃ on amorphous In₃GaZn₂O₈, by its depth at interface 1, amorphous In₃GaZn₂O₈ under amorphous Al₂O₃"], "model": "The clean cell has 270 atoms and is 11.0 × 11.0 Å in the plane. It repeats 15 Å of amorphous In₃GaZn₂O₈ and 12 Å of amorphous Al₂O₃, with no vacuum. The periodic stack has 15 Å of amorphous In₃GaZn₂O₈ and 12 Å of amorphous Al₂O₃, with two abrupt interfaces and no hydrogen. Both glasses were melted and quenched together, with walls to keep their cations from mixing, on the learned potential NEP89, and then annealed on the learned potential PET-MAD, while a restraint kept the layers from polarising along the normal. This one was chosen from 8 that r²SCAN relaxed, by their energies, gaps, built-in fields and odd coordinations. It was quenched as InGaZnO₄, and In then replaced half of the Ga, evenly in depth and on the sites with more neighbours. r²SCAN aged it by keeping whichever of 882 local disturbances lowered it, and relaxed its atoms and its period at a fixed area. The glass rearranged on that replacement, with atoms moving by up to 2.1 Å, so a site may have other neighbours than in the InGaZnO₄ stack. It is one model of many possible local structures.", "method": "Plane-wave PAW DFT in our DFT code, with waves that fade out about a cutoff of 510 eV and end at 561, the one k-point (¼, ¼, ¼) and 0.01 eV of Gaussian smearing. The meta-GGA r²SCAN and the screened hybrid HSE06 each relaxed all the atoms, at a fixed lattice. The learned potential PET-MAD, which knows no charge, relaxed 40 starts near this site and proposed 11 forms. Rough neutral single points, and then the relaxed states' orbitals, suggested which charges could be stable with the Fermi level between about -0.1 and 3.9 eV on HSE06's scale below. No charge past ±4 was tried, nor past ±2 in a cell that differs from the clean one only by an O atom or an added H. r²SCAN relaxed the likeliest forms, and some that were built by rule, with the charge 0 or −1. In each charge that it held, it also relaxed any new form among the lowest two that another learned potential found from those forms and 32 or more distortions. That search had two rounds, whose starts and forms are counted together, repeats included. The second had more and other distortions, and handed up to twice as many forms to r²SCAN. HSE06 relaxed the lowest of them and further starts, with the charge 0 or −1. Each charge's lowest state was then solved again, in every functional, with a free spin and a search for lower electronic states. A charge counts only if it stays at the defect. Its periodic images are removed by this study's own solution of Komsa and Pasquarello's model, with a Gaussian charge and a fitted dipole between layers of calculated permittivity, lined up at the far atoms. As a check, HSE06 relaxed each state again in a cell of twice the area, without that search. A layer's band edges are calculated apart, in the same functional on a k-mesh, and lined up by the potential at its inner atoms. They are the bulk material's, and lack a thin layer's confinement, though a monolayer's are those of the lone sheet. A crystal's have r²SCAN's shift from spin–orbit coupling, which nothing else has, and a glass's lie in the tails of its bands. No energy has vibrations or temperature.", "known_errors": "Against 10 measured levels of dangling bonds at Si and SiC under SiO₂, HSE06 was 0.58 eV off on average (28% of the gap). That failed our check, as it did no better between like cases than predicting no change. On Si its +1/0 levels were on average 0.31 eV too low (28%), and its 0/−1 levels 0.13 eV too high (12%). On SiC those of a C adatom over a second-layer C, which may not be the measured centre, were 2.01 eV too high (62%). Against 46 measured levels of main-group defects in bulk crystals, placed in the middle of such stacks' channels, HSE06 gave a value for 43, and was 0.13 eV off on average (7% of the gap). That missed our marks, but beat predicting no change between like cases. Against 24 measured levels of transition metals placed likewise, HSE06 was 0.18 eV off on average (13% of the gap). That passed our check. Against 9 measured levels in insulators, which are less surely assigned, HSE06 gave a value for 7, and was 0.54 eV off on average (8% of the insulator's calculated gap), mostly too low. That missed our marks, but beat predicting no change between like cases. Against 36 measured valence offsets at insulators, HSE06 was 0.73 eV off on average (36% of their size), mostly too low. That missed our marks, but beat predicting no change between like cases. HSE06's isotropic hyperfine couplings were a median of 22% from 9 measured ones. That missed our marks, but beat predicting no change between like cases. A 4×4 k-mesh moved r²SCAN's formation energies of seven defects by up to 0.03 eV (about 1%) in a stack on Si that is 12 Å wide, and a Si vacancy's by 0.18 eV (about 5%) in one of 11 Å. The search for forms had one round unless the method says two, and it can miss a lower one, above all in a glass. After one round, a harder search put some charge over 0.1 eV lower in r²SCAN in 18 of 70 random defects, by 0.55 eV on average (19% of those formation energies) and up to 1.3. After two, a third round did so in 8 of 50 others, by 0.47 eV on average (23% of those formation energies) and up to 1.0. A state with fewer than two unpaired electrons had our DFT code's light search for lower electronic states, and its standard one lowered none of 180 such states. In 139 defects, VASP's r²SCAN levels on the same structures differed by 0.02 eV on average (0.8% of the first layer's HSE06 gap).", "notes": ["None of the other charges that were tried gave HSE06 a deep level in that range. This cell can't show a shallow level.", "In HSE06 the valence band of amorphous Al₂O₃ reaches into the gap of amorphous In₃GaZn₂O₈, to 0.17 eV, so a level or a Fermi level under that lies in that band."], "conventions": "Edges, levels and orbitals count from each functional's own valence edge of amorphous In₃GaZn₂O₈, where that layer comes nearest to the defect. A formation energy has the Fermi level there, and exchanges atoms with α-Ga and fcc Al. A solid element has its r²SCAN structure, a dense k-mesh, and no spin unless it's Cr, Mn, Fe, Co or Ni. A hybrid's energy for a metal is a doubtful zero, as the program often warned there of an unstable state, and its search lowered Co and Ni by 0.1 to 0.3 eV an atom. Atoms keep their numbers in the clean stack. The near atoms' places count from the defect's centre, with z across the layers. Each is at its periodic image nearest that, so a bond may cross the cell's edge. An IAO charge is an atom's charge in our DFT code's intrinsic atomic orbitals.", "the_site_in_the_clean_stack_in_HSE06": {"atoms": [{"atom": "Al179", "bonds_angstrom": ["O 1.762", "O 1.816", "O 1.844", "O 1.869", "O 2.092"], "iao_charge": 1.27}]}, "band_edges_eV": {"HSE06": {"amorphous In₃GaZn₂O₈": {"valence": 0.0, "conduction": 2.26}, "amorphous Al₂O₃": {"valence": 0.17, "conduction": 5.61}}, "HISS": {"amorphous In₃GaZn₂O₈": {"valence": 0.0, "conduction": 3.19}, "amorphous Al₂O₃": {"valence": 0.08, "conduction": 6.59}}, "TASK": {"amorphous In₃GaZn₂O₈": {"valence": 0.0, "conduction": 2.07}, "amorphous Al₂O₃": {"valence": 0.06, "conduction": 6.17}}, "r²SCAN": {"amorphous In₃GaZn₂O₈": {"valence": 0.0, "conduction": 1.18}, "amorphous Al₂O₃": {"valence": 0.16, "conduction": 4.53}}}, "lowest held charges as the Fermi level rises through the gap of amorphous In₃GaZn₂O₈": {"HSE06": ["0"], "HISS": ["0"], "TASK": ["0"], "r²SCAN": ["0"]}, "charge_states": [{"charge": "0", "formation_energy_eV": {"HSE06": 2.87, "HISS": 3.07, "r²SCAN": 2.93}, "in_HSE06": {"net_spin_moment_mu_B": 0, "atoms": [{"atom": "Ga271", "bonds_angstrom": {"O112": 1.82, "O106": 1.881, "O62": 1.894, "O216": 1.9}, "bond_angles_degrees": [85.8, 96.8, 103.6, 109.2, 114.5, 138.3], "iao_charge": 1.1}], "new_bonds_angstrom": {"O62–Ga271": 1.89, "O106–Ga271": 1.88, "O112–Ga271": 1.82, "O134–Al171": 2.17, "O216–Ga271": 1.9}, "largest_move_of_a_host_atom_angstrom": {"within 5 Å": 0.27, "beyond": 0.06}, "included_correction_for_periodic_images_eV": 0.0, "near_atoms_angstrom": {"Ga271": [0.0, 0.0, 0.0], "O112": [0.56, 0.38, -1.69], "O106": [0.27, -1.85, 0.15], "O62": [-0.13, 1.51, 1.14], "O216": [-1.85, -0.42, -0.03], "O134": [2.14, 0.25, 1.01], "Ga11": [-1.54, -2.26, -0.06], "Al182": [1.56, 1.79, 1.75], "Zn59": [0.42, 2.26, -2.12], "Al192": [-1.67, 1.67, 2.16], "In31": [1.82, -1.25, -2.39], "O215": [-1.68, 0.0, 2.96], "Al149": [3.57, 0.02, -0.04], "Zn47": [-3.66, 0.23, 0.15], "In25": [1.76, -3.11, 0.96], "O84": [1.27, 3.4, -0.76], "O205": [0.64, -1.28, 3.5]}}, "change of HSE06's formation energy in a cell of twice the area, eV": 0.0, "higher_forms_without_the_electronic_search": {"r²SCAN": [{"eV_higher": 0.65, "net_spin_moment_mu_B": 0, "new_bonds_angstrom": {"Ga11–O264": 1.92, "Zn44–O104": 2.13, "O62–Ga271": 1.94, "O98–Al182": 2.11, "O106–Ga271": 1.92, "O112–Ga271": 1.85, "O115–Al182": 1.91, "O134–Al171": 1.94, "O134–Ga271": 2.02, "Al156–O210": 2.15, "Al192–O216": 1.84, "O216–Ga271": 1.96}, "broken_bonds_angstrom": {"Ga11–O216": 3.03, "Zn44–O264": 2.77, "O98–Al192": 2.51, "O134–Al182": 3.12}}, {"eV_higher": 1.11, "net_spin_moment_mu_B": 0, "new_bonds_angstrom": {"In14–O62": 2.35, "O62–Ga271": 1.85, "O82–Al182": 1.87, "O106–Ga271": 1.93, "O112–Ga271": 1.85, "O134–Ga271": 2.06, "O216–Ga271": 2.05}, "broken_bonds_angstrom": {"O62–Al182": 3.17, "O82–Al171": 2.75, "O82–Al176": 2.63, "Al176–O228": 2.48}}]}}], "to_add_to_HSE06's_formation_energies_eV": {"with Al from amorphous Al₂O₃ that is in equilibrium with the element O": -7.49}, "charges_tried_and_not_held": {"HSE06": {"−1": "an electron lay in the stack's own empty states, wholly or in part"}, "r²SCAN": {"−1": "an electron lay in the stack's own empty states, wholly or in part"}}, "agreement_of_the_functionals": {"formation_energies_of_one_sign": "1 of 1"}, "run_times": ["r²SCAN relaxation in our DFT code (270 atoms): 64 s on 16 vCPUs (AMD EPYC).", "search of the defect's forms with the learned potential PET-MAD, 2 runs (270 atoms): 214 to 364 s each on 16 vCPUs (AMD EPYC).", "r²SCAN single point with a search for lower states in our DFT code (270 atoms): 129 s on 16 vCPUs (AMD EPYC).", "r²SCAN rough single points on the proposed forms in our DFT code, 3 runs (270 atoms): 48 to 191 s each on 16 vCPUs (AMD EPYC 9755).", "r²SCAN relaxation in our DFT code, 8 runs (270 atoms): 12 to 17 s each on one H100.", "relaxations with a learned potential, and not DFT, 2 runs (270 atoms): 9 to 17 s each on one shared H100.", "r²SCAN single point with a search for lower states in our DFT code (270 atoms): 13 s on one H100.", "HSE06 relaxation in our DFT code, 2 runs (270 to 540 atoms): 25 to 32 s each on one H200.", "HSE06 single point with a search for lower states in our DFT code (270 atoms): 598 s on 32 vCPUs (AMD EPYC).", "HSE06 relaxation in our DFT code, 3 runs (270 to 540 atoms): 18 to 43 s each on one H100.", "HSE06 single point with a search for lower states in our DFT code (270 atoms): 38 s on one H100.", "HISS single point with a search for lower states in our DFT code (270 atoms): 53 s on one H100.", "HISS single point with a search for lower states in our DFT code (270 atoms): 909 s on 32 vCPUs (Intel Xeon).", "TASK single point with a search for lower states in our DFT code (270 atoms): 15 s on one H100.", "TASK single point with a search for lower states in our DFT code (270 atoms): 136 s on 16 vCPUs (AMD EPYC)."]}